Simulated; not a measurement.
{"formula": "Yb3P6O6N8", "space_group": "P-3", "property": "relaxed structure and formation energy", "method": {"name": "r²SCAN", "program": "our DFT code", "known_error": "On compounds other than oxides and halides in our tests, it missed measured formation enthalpies by 0.06 eV per atom and volumes by 1.6% on average. Its competing phases and elements may have used any of our builds. Put on one zero, their energies agreed within 0.13 meV per atom in nine of ten, but about one magnetic run in fifty ended in another state."}, "notes": ["A learned potential took the relaxation's first steps, and DFT finished it. No distortion of lower symmetry was looked for, except any that an order of spins or orbitals brings, so the crystal may be unstable against one.", "The values with spin–orbit coupling rest on a further run, with no atom moved. All the others leave it out. In our tests on six compounds, our DFT code and VASP differed by 0.01 eV per atom on average in the coupling's effect on the formation energy.", "The hull is built from a list of measured and predicted phases of these elements, in the same method. Most of those were relaxed by a learned potential and then loosely by DFT, which in a few left the potential's cell as it was.", "A label such as Yb1 counts that element's sites, in the structure's order.", "The formation energy is relative to fcc Yb, black P (measured enthalpies usually start from red P or else from white P, which lies higher), O₂ molecules and N₂ molecules.", "Our list of phases has no other structure of this formula, so none was compared.", "r²SCAN binds trivalent Yb too weakly, by about 0.6 eV for each Yb atom beyond its usual error, and divalent YbCl₂ by 0.4, in our tests against measurement.", "Its two gaps alone don't show whether spin–orbit coupling has inverted the bands.", "With spin–orbit coupling a gap in r²SCAN is usually too narrow, unless the bands are inverted, so it needn't be nearer the real one than the gap without."], "caution": "Some of these results are doubtful; see the notes after them.", "values": {"formation_energy_eV_per_atom": -1.669, "energy_above_hull_meV_per_atom": 20, "cohesive_energy_eV_per_atom": 5.22, "band_gap_eV": 0.65, "gap_is_direct": false, "least_direct_gap_eV": 0.67, "density_g_per_cm3": 5.75, "volume_Å3_per_atom": 11.47, "magnetic_order": "none", "formation_energy_with_spin_orbit_eV_per_atom": -1.652, "band_gap_with_spin_orbit_eV": 0.14, "least_direct_gap_with_spin_orbit_eV": 0.15, "dimensions_of_bonding": 3, "is_polar": false, "nearest_neighbours_Å": {"P–O": 1.53, "P–N": 1.59, "Yb–O": 2.55}, "neighbours": {"Yb1": "6 O at 2.55 Å and 6 N at 3.22 Å", "Yb2": "6 O (3 at 2.58 and 3 at 2.85 Å) and 4 N (1 at 2.70 and 3 at 2.78 Å) [1 more N at 3.13 Å]", "P": "1 O at 1.53 Å and 3 N (1 at 1.59, 1 at 1.61 and 1 at 1.71 Å)", "O": "1 P at 1.53 Å and 3 Yb (1 at 2.55, 1 at 2.58 and 1 at 2.85 Å)", "N1": "3 P at 1.71 Å and 1 Yb at 2.70 Å", "N2": "2 P at 1.59 and 1.61 Å (125° apart) and 2 Yb at 2.78 and 3.22 Å"}, "shortest_distances_of_other_pairs_Å": {"Yb–P": 3.34}, "lowest_mixture_of_other_formulas": [{"formula": "YbP2N4", "space_group": "Cc", "share_of_atoms": 0.457, "formation_energy_eV_per_atom": -0.932, "structure_is_by_analogy": true}, {"formula": "YbPO4", "space_group": "I4_1/amd", "share_of_atoms": 0.391, "formation_energy_eV_per_atom": -3.079, "structure_is_from": "the Materials Project"}, {"formula": "P3N5", "space_group": "C2/c", "share_of_atoms": 0.139, "formation_energy_eV_per_atom": -0.421, "structure_is_from": "the Materials Project"}, {"formula": "P", "share_of_atoms": 0.013}], "energy_above_that_mixture_meV_per_atom": 20}, "structure": {"cell": {"a": 7.231, "c": 5.826}, "sites": [["Yb", "1a", 0, 0, 0], ["Yb", "2d", "1/3", "2/3", 0.1217], ["P", "6g", 0.1777, 0.3968, 0.6164], ["O", "6g", 0.0744, 0.3625, 0.8527], ["N", "2d", "1/3", "2/3", 0.5847], ["N", "6g", 0.0331, 0.333, 0.3883]], "relaxed_in": "r²SCAN", "before_relaxation": {"source": "a guess, made by putting other elements into another crystal's structure, and relaxing or resizing it with learned potentials", "space_group": "P-3", "cell": {"a": 7.191, "c": 5.823}, "sites": [["Yb", "1a", 0, 0, 0], ["Yb", "2d", "1/3", "2/3", 0.1249], ["P", "6g", 0.1793, 0.3965, 0.6177], ["O", "6g", 0.0768, 0.3641, 0.8549], ["N", "2d", "1/3", "2/3", 0.5856], ["N", "6g", 0.0355, 0.3328, 0.389]]}}, "notes_on_the_results": {"notes": ["With a gap as narrow as this crystal's, r²SCAN can put the wrong valley lowest, as it does in Ge.", "Through its 6 O and 6 N, Yb1 shares faces with 6 Yb, edges with 6 P, and corners with 6 P. Through its 6 O and 4 N, Yb2 shares faces with 3 Yb, edges with 3 Yb and 3 P, and corners with 9 P. Through its 1 O and 3 N, P shares edges with 2 Yb, and corners with 4 Yb and 4 P (P–N–P 119 to 125°).", "The relaxed crystal is itself among the listed phases, one built by analogy with a form of Sr₃P₆O₆N₈.", "No moments survive from a start with parallel spins.", "The band gap is indirect, from A to Γ. The least direct gap lies at Γ. r²SCAN puts ytterbium's filled 4f states too high, so the real gap may be much wider than r²SCAN's."]}, "run_times": {"relaxation_and_ground_state": ["The learned potential PET-MAD, first guess at the structure, which DFT may not use (23 atoms): 15 s on 4 vCPUs (AMD EPYC).", "Our DFT code, r²SCAN single point, 3 runs (23 atoms): from 5 s (192 k-points) to 11 s (175 k-points) on 16 vCPUs, summing to 23 s.", "Our DFT code, r²SCAN single point (23 atoms, 48 k-points): 20 s on 4 vCPUs (Intel Xeon).", "Our DFT code, r²SCAN relaxation (23 atoms, 80 k-points, 7 steps): 8 s on 16 vCPUs (AMD EPYC).", "Our DFT code, r²SCAN single point with band energies, 2 runs (23 atoms, 96 k-points): 5 s (bands at 17 k-points) and 10 s (bands at 117 k-points) on 16 vCPUs (AMD EPYC).", "Our DFT code, r²SCAN+SOC single point with band energies, 2 runs (23 atoms, 48 k-points): 13 s (with a search for the band edges over many further k-points) and 45 s (bands at 10 k-points) on 16 vCPUs.", "Together these used 30 vCPU-minutes."]}}